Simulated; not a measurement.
{"formula": "C28H32O4S2", "space_group": "P-1", "property": "electric field gradients and quadrupole couplings", "method": {"name": "r²SCAN+rVV10", "program": "dft", "known_error": "In our tests on 74 crystals, 83 quadrupole couplings of various elements lay typically 10% from the measured ones, and within 25% four times in five, though small ones can be far off."}, "notes": ["The gradients are for atoms at rest. Vzz is the tensor's principal value of largest size. A coupling is the size of eQVzz/h, for the isotope's tabulated quadrupole moment Q (Stone, IAEA, INDC(NDS)-0833, 2021). A site's number counts its element's sites in the structure's order.", "Our tests had no ²H. Where water or a CH₃, NH₃ or NH₄ group turns, a measured coupling is an average, and can be far smaller."], "caution": "Some of these results are doubtful; see the notes after them.", "structure": {"cell": {"a": 5.986, "b": 6.898, "c": 14.555, "alpha": 92.18, "beta": 94.54, "gamma": 96.57}, "sites": [["C", "2i", 0.0027, 0.0535, 0.1634], ["C", "2i", -0.0007, 0.7295, 0.8138], ["C", "2i", 0.0548, 0.3932, 0.6429], ["C", "2i", 0.1441, 0.5547, 0.4071], ["C", "2i", 0.1733, 0.7784, 0.0887], ["C", "2i", 0.1841, 0.703, 0.7487], ["C", "2i", 0.1883, 0.9992, 0.1053], ["C", "2i", 0.1995, 0.5001, 0.7112], ["C", "2i", 0.2834, 0.6681, 0.4717], ["C", "2i", 0.3595, 0.7125, 0.0341], ["C", "2i", 0.3789, 0.2186, 0.6945], ["C", "2i", 0.3819, 0.3964, 0.7398], ["C", "2i", 0.3774, 0.2898, 0.4179], ["C", "2i", 0.4738, 0.5925, 0.5126], ["H", "2i", 0.0191, 0.9797, 0.2285], ["H", "2i", 0.0081, 0.7249, 0.0529], ["H", "2i", 0.0283, 0.6497, 0.8765], ["H", "2i", 0.1621, 0.0069, 0.8709], ["H", "2i", 0.165, 0.3317, 0.2196], ["H", "2i", 0.1608, 0.7978, 0.6911], ["H", "2i", 0.1799, 0.0699, 0.0391], ["H", "2i", 0.1753, 0.7105, 0.1557], ["H", "2i", 0.2532, 0.8159, 0.4896], ["H", "2i", 0.3479, 0.757, 0.785], ["H", "2i", 0.3535, 0.0535, 0.1408], ["H", "2i", 0.338, 0.5541, 0.0216], ["H", "2i", 0.3611, 0.779, 0.9671], ["H", "2i", 0.4979, 0.1126, 0.7015], ["H", "2i", 0.5126, 0.4544, 0.7926], ["H", "2i", 0.4744, 0.2462, 0.9291], ["O", "2i", 0.189, 0.3703, 0.3842], ["O", "2i", 0.4019, 0.1283, 0.3875], ["S", "2i", 0.151, 0.1716, 0.6158]], "relaxed_in": "r²SCAN+rVV10", "starting_structure": "a measured one from the Crystallography Open Database"}, "values": {"sites": {"C1": {"Vzz_1e21_V_per_m2": -0.5, "asymmetry": 0.27}, "C2": {"Vzz_1e21_V_per_m2": 0.72, "asymmetry": 0.77}, "C3": {"Vzz_1e21_V_per_m2": 1.56, "asymmetry": 0.88}, "C4": {"Vzz_1e21_V_per_m2": -3.54, "asymmetry": 0.53}, "C5": {"Vzz_1e21_V_per_m2": -0.36, "asymmetry": 0.41}, "C6": {"Vzz_1e21_V_per_m2": -0.93, "asymmetry": 0.96}, "C7": {"Vzz_1e21_V_per_m2": -0.27, "asymmetry": 0.58}, "C8": {"Vzz_1e21_V_per_m2": 2.5, "asymmetry": 0.29}, "C9": {"Vzz_1e21_V_per_m2": 1.53, "asymmetry": 0.31}, "C10": {"Vzz_1e21_V_per_m2": 0.33, "asymmetry": 0.11}, "C11": {"Vzz_1e21_V_per_m2": -2.74, "asymmetry": 0.12}, "C12": {"Vzz_1e21_V_per_m2": 2.06, "asymmetry": 0.09}, "C13": {"Vzz_1e21_V_per_m2": -3.65, "asymmetry": 0.31}, "C14": {"Vzz_1e21_V_per_m2": 2.13, "asymmetry": 0.52}, "H1": {"Vzz_1e21_V_per_m2": 2.69, "asymmetry": 0.04, "isotope": "2H", "quadrupole_coupling_size_MHz": 0.186, "highest_NQR_line_MHz": 0.142}, "H2": {"Vzz_1e21_V_per_m2": 2.72, "asymmetry": 0.03, "isotope": "2H", "quadrupole_coupling_size_MHz": 0.188, "highest_NQR_line_MHz": 0.142}, "H3": {"Vzz_1e21_V_per_m2": 2.74, "asymmetry": 0.02, "isotope": "2H", "quadrupole_coupling_size_MHz": 0.189, "highest_NQR_line_MHz": 0.143}, "H4": {"Vzz_1e21_V_per_m2": 2.71, "asymmetry": 0.04, "isotope": "2H", "quadrupole_coupling_size_MHz": 0.187, "highest_NQR_line_MHz": 0.142}, "H5": {"Vzz_1e21_V_per_m2": 2.78, "asymmetry": 0.02, "isotope": "2H", "quadrupole_coupling_size_MHz": 0.192, "highest_NQR_line_MHz": 0.145}, "H6": {"Vzz_1e21_V_per_m2": 2.75, "asymmetry": 0.04, "isotope": "2H", "quadrupole_coupling_size_MHz": 0.19, "highest_NQR_line_MHz": 0.144}, "H7": {"Vzz_1e21_V_per_m2": 2.74, "asymmetry": 0.02, "isotope": "2H", "quadrupole_coupling_size_MHz": 0.189, "highest_NQR_line_MHz": 0.143}, "H8": {"Vzz_1e21_V_per_m2": 2.71, "asymmetry": 0.03, "isotope": "2H", "quadrupole_coupling_size_MHz": 0.187, "highest_NQR_line_MHz": 0.142}, "H9": {"Vzz_1e21_V_per_m2": 2.89, "asymmetry": 0.09, "isotope": "2H", "quadrupole_coupling_size_MHz": 0.2, "highest_NQR_line_MHz": 0.154}, "H10": {"Vzz_1e21_V_per_m2": 2.73, "asymmetry": 0.05, "isotope": "2H", "quadrupole_coupling_size_MHz": 0.189, "highest_NQR_line_MHz": 0.144}, "H11": {"Vzz_1e21_V_per_m2": 2.73, "asymmetry": 0.02, "isotope": "2H", "quadrupole_coupling_size_MHz": 0.189, "highest_NQR_line_MHz": 0.142}, "H12": {"Vzz_1e21_V_per_m2": 2.81, "asymmetry": 0.02, "isotope": "2H", "quadrupole_coupling_size_MHz": 0.194, "highest_NQR_line_MHz": 0.147}, "H13": {"Vzz_1e21_V_per_m2": 2.81, "asymmetry": 0.02, "isotope": "2H", "quadrupole_coupling_size_MHz": 0.194, "highest_NQR_line_MHz": 0.147}, "H14": {"Vzz_1e21_V_per_m2": 2.87, "asymmetry": 0.07, "isotope": "2H", "quadrupole_coupling_size_MHz": 0.198, "highest_NQR_line_MHz": 0.152}, "H15": {"Vzz_1e21_V_per_m2": 2.92, "asymmetry": 0.07, "isotope": "2H", "quadrupole_coupling_size_MHz": 0.202, "highest_NQR_line_MHz": 0.155}, "H16": {"Vzz_1e21_V_per_m2": 2.79, "asymmetry": 0.02, "isotope": "2H", "quadrupole_coupling_size_MHz": 0.192, "highest_NQR_line_MHz": 0.145}, "O1": {"Vzz_1e21_V_per_m2": 15.5, "asymmetry": 0.11, "Vzz_axis": "at 26° to its shortest bond (to C)", "isotope": "17O", "quadrupole_coupling_size_MHz": 9.59, "highest_NQR_line_MHz": 2.87}, "O2": {"Vzz_1e21_V_per_m2": -14.0, "asymmetry": 0.13, "Vzz_axis": "at 89° to its shortest bond (to C)", "isotope": "17O", "quadrupole_coupling_size_MHz": 8.65, "highest_NQR_line_MHz": 2.59}, "S": {"Vzz_1e21_V_per_m2": 16.8, "asymmetry": 0.56, "isotope": "33S", "quadrupole_coupling_size_MHz": 28.2, "highest_NQR_line_MHz": 14.8}}}, "ground_state": {"method": "r²SCAN+rVV10", "program": "dft", "energy_above_hull_meV_per_atom": 144, "magnetic_order": "none"}, "notes_on_the_results": {"notes": ["By Löwdin's projections, O1's p orbital along the axis of Vzz holds 1.27 electrons, and the two across it 1.69 each on average; O2's p orbital along the axis of Vzz holds 1.80 electrons, and the two across it 1.48 each on average. These counts move charge from anions to cations, so they compare only between sites with like neighbours, and to about 0.03 electron. In our tests such counts followed large changes of a gradient, but not always those of about 10%.", "Where the asymmetry is near 1, Vzz's sign and axis say little.", "The remaining notes are on the crystal's structure and ground state.", "Its volume ends 7% smaller than in the measured structure from which it began. The calculation leaves out thermal and zero-point expansion.", "In our tests on crystals of molecules, so narrow a gap in r²SCAN+rVV10 was typically 25 to 40% narrower than HSE06's, which may itself be too narrow."]}, "run_times": {"this_property": ["r²SCAN+rVV10 single point with electric field gradients (66 atoms, 72 k-points): 46 s on 16 vCPUs (Intel Xeon).", "r²SCAN+rVV10 single point (66 atoms, 72 k-points): 69 s on 16 vCPUs (Intel Xeon).", "Together these used 31 vCPU-minutes."]}}